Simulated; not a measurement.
{"formula": "LaSnSb2", "space_group": "C222_1", "property": "electric field gradients and quadrupole couplings", "method": {"name": "r²SCAN+rVV10", "program": "dft", "known_error": "In our tests on 74 crystals, 83 quadrupole couplings of various elements lay typically 10% from the measured ones, and within 25% four times in five, though small ones can be far off."}, "notes": ["The gradients are for atoms at rest. Vzz is the tensor's principal value of largest size. A coupling is the size of eQVzz/h, for the isotope's tabulated quadrupole moment Q (Stone, IAEA, INDC(NDS)-0833, 2021). A site's number counts its element's sites in the structure's order.", "Spin–orbit coupling is left out, which can move the gradients at and beside Sn and Sb. In our tests it moved some heavy elements' by next to nothing, and Bi's in Bi₂Se₃ by over half."], "caution": "Some of these results are doubtful; see the notes after them.", "values": {"sites": {"La": {"Vzz_1e21_V_per_m2": -3.73, "asymmetry": 0.27, "isotope": "139La", "quadrupole_coupling_size_MHz": 18.6, "highest_NQR_line_MHz": 3.95}, "Sn": {"Vzz_1e21_V_per_m2": -5.74, "asymmetry": 0.02}, "Sb1": {"Vzz_1e21_V_per_m2": 35.5, "asymmetry": 0.72, "Vzz_axis": "along b", "isotope": "121Sb", "quadrupole_coupling_size_MHz": 467, "highest_NQR_line_MHz": 129}, "Sb2": {"Vzz_1e21_V_per_m2": -34.0, "asymmetry": 0.01, "Vzz_axis": "along b", "isotope": "121Sb", "quadrupole_coupling_size_MHz": 446, "highest_NQR_line_MHz": 134}}}, "structure": {"cell": {"a": 4.52, "b": 23.266, "c": 4.522}, "sites": [["La", "4b", 0, 0.1422, 0.25], ["Sn", "4a", 0.2125, 0, 0], ["Sb", "4b", 0, 0.395, 0.25], ["Sb", "4b", 0, 0.75, 0.25]], "relaxed_in": "r²SCAN+rVV10", "starting_structure": "a calculated one, made by putting other elements into a structure from the Materials Project or the Crystallography Open Database and relaxing it with the learned potential PET-OMat"}, "ground_state": {"method": "r²SCAN+rVV10", "program": "dft", "energy_above_hull_meV_per_atom": 66, "magnetic_order": "none"}, "notes_on_the_results": {"notes": ["By Löwdin's projections, Sb1's p orbital along the axis of Vzz holds 0.96 electrons, and the two across it 1.28 each on average; Sb2's p orbital along the axis of Vzz holds 1.34 electrons, and the two across it 1.02 each on average. These counts move charge from anions to cations, so they compare only between sites with like neighbours, and to about 0.03 electron. In our tests such counts followed large changes of a gradient, but not always those of about 10%.", "At La and Sn, a coarser mesh of k-points may change the gradient by up to a quarter, or by 0.04 × 10²¹ V/m² where it is small."]}, "run_times": {"this_property": ["r²SCAN+rVV10 single point with electric field gradients, 2 runs (8 atoms): 26 s (800 k-points) and 36 s (1,800 k-points) on 16 vCPUs (AMD EPYC).", "r²SCAN+rVV10 single point (8 atoms, 432 k-points): 21 s on 16 vCPUs (AMD EPYC).", "Together these used 22 vCPU-minutes."]}}